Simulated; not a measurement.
{"formula": "Ba3SiO5", "space_group": "I4/mcm", "property": "pair of antisites", "of": {"defect": "Ba and Si on each other's sites", "charge": 0}, "method": {"name": "r²SCAN supercell, relaxed in a fixed cell", "program": "dft", "known_error": "It wasn't checked against measurement; in seven tests a larger cell changed it by up to 0.34 eV, and may change it by more where the two atoms aren't neighbours or leave their sites."}, "notes": ["Only the neutral defect was calculated, though in a crystal with a gap a charged one may cost less.", "An element's sites are numbered in the order in which the structure lists them.", "The remaining notes are on the crystal's structure and ground state.", "The gap in r²SCAN is typically 20 to 30% too narrow, by our tests."], "values": {"energy_to_exchange_two_nearby_atoms_eV": null}, "structure": {"cell": {"a": 7.299, "c": 11.274}, "sites": [["Ba", "4a", 0, 0, 0.25], ["Ba", "8h", 0.1825, 0.6825, 0], ["Si", "4b", 0, 0.5, 0.25], ["O", "4c", 0, 0, 0], ["O", "16l", 0.1272, 0.6272, 0.3373]], "relaxed_in": "r²SCAN", "starting_structure": "a measured one from the Crystallography Open Database"}, "ground_state": {"method": "r²SCAN", "program": "dft", "energy_above_hull_meV_per_atom": 0, "magnetic_order": "none"}, "notes_on_the_results": {"notes": ["Its energy isn't settled. It moves atoms over 5.5 Å away by up to 0.6 Å, so the whole supercell is changing its structure. In a supercell of 72 atoms that repeats every 10.3 Å, the calculation gave 6.26 eV for the exchange of Ba1–Si (3.65 Å). A lone swap's energy in this crystal may be very different, so nothing here counts as a value. A learned potential (PET-OMat) gave DFT its first guess."]}, "run_times": {"this_property": ["The learned potential PET-OMat, relaxations of a supercell with an antisite pair (72 atoms, 2 defect positions): 1.9 min on 16 vCPUs (AMD EPYC).", "r²SCAN relaxation in a fixed cell, 3 runs (72 atoms, 4 k-points): from 70 s (7 steps) to 3.6 min (9 steps) on 16 vCPUs (AMD EPYC), summing to 7.9 min.", "r²SCAN single point, 7 runs (72 atoms): from 43 s (4 k-points, spin-polarised) to 1.8 min (3×3×3 k-mesh) on 16 vCPUs, summing to 8.2 min.", "r²SCAN single point, 2 runs (18 atoms): 8 s (16 k-points) and 18 s (108 k-points) on 4 vCPUs (AMD EPYC).", "Together these used 4.8 vCPU-hours.", "Its runs, timed or not, include those on the perfect crystal."]}}